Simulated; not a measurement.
{"material": "Zn(0001) on Sn-ended Ti₂SnC(0001) (211 MAX structure)", "family": "metal films on conducting carbides and nitrides", "design": {"metal": "Zn(0001)", "substrate": "Ti2SnC(0001):Sn"}, "interface": "Zn(0001) on Sn-ended Ti₂SnC(0001) (211 MAX structure)", "metal_structure": "hcp", "model": "A clean film on a clean face, at 0 K. It is strained to a common cell with at least six of its atoms to a layer, and never to a smaller one or a multiple of that, even where the two lattices match, so it usually meets the face at many different sites. The work of adhesion is the work to part them, or twice the metal's surface energy if that is less. The contact angle follows from it by the Young–Dupré equation.", "method": "r²SCAN+rVV10 with PAW at 450 eV, in the DFT code. The learned potential PET-MAD searched for the face's reconstruction and the film's placing, and DFT relaxed the lowest that it found, with the ceramic's lower half held and the film's outer layers rigid. There is no dipole correction. Each material's crystal and surface energy, and an insulator's band edges, were calculated once beforehand, and aren't among this design's timed runs.", "check_against_measurements": {"summary": "The work of adhesion was compared with published wetting, mostly read at second hand (Samsonov 1980, Xiao 1996, Nicholas 1998, Frage 2002, and others). Nearly all is of liquid drops, whose works were divided by 0.78, the median ratio of the liquids' measured tensions to the calculated surface energies. Only six pairs on these crystals were scored, too few for a verdict. Changes between Ag, Cu, Co and Ni on TiN were 0.89 J/m² off, against 1.68 for predicting none. The one change of substrate was 2.7 J/m² off, against a single doubtful angle for Co on ZrN, so the least change is supported only for a change of metal. On TiN and TiC, Ag, Cu, Co and Sn came out 0.5 to 1.2 J/m² too high. Pairs that reacted in the laboratory or were disputed were left out, though some are allowed here, such as Co on TiC. The angle was not scored, and the height is unchecked. Those six are all on the rock salt structure. Two that were found later, Cu on Mo₂C and Ag on Ti₂SnC, were missed by 0.1 and 0.2 J/m². The second was calculated to wet fully, so its value is just twice silver's surface energy. The other structures are unchecked, as are films of Sb, Bi and compounds.", "properties": {"work of adhesion": {"bar": "missed, with an error in a change of 1.30 J/m² where at most 0.45 was allowed, on 4 independent changes where 8 were needed", "least_change_taken_as_resolved": "1.5 J/m²"}}}, "warnings": ["This face's ending names its highest atoms, or an ionic crystal's highest cation, which needn't make up its whole outer plane."], "work_of_adhesion_J_per_m2": 1.13, "work_to_part_J_per_m2": 1.13, "work_to_part_before_sides_relax_J_per_m2": 1.31, "work_to_part_by_PET_MAD_J_per_m2": 0.8, "given_back_as_sides_relax_J_per_m2": {"film": 0.11, "ceramic": 0.08}, "contact_angle_degrees": 17, "metal_surface_energy_J_per_m2": 0.58, "ceramic_surface_energy_mean_of_both_faces_J_per_m2": 2.21, "first_layer_above_highest_ceramic_atom_angstrom": 2.83, "first_layer_to_nearest_ceramic_atom": {"Zn–Ti": {"least_angstrom": 5.16, "mean_angstrom": 5.37, "film_atoms": 13, "film_atoms_near_the_least": 10, "near_means_within_angstrom": 0.35}, "Zn–C": {"least_angstrom": 6.16, "mean_angstrom": 6.47, "film_atoms": 13, "film_atoms_near_the_least": 8, "near_means_within_angstrom": 0.35}, "Zn–Sn": {"least_angstrom": 2.78, "mean_angstrom": 3.08, "film_atoms": 13, "film_atoms_near_the_least": 8, "near_means_within_angstrom": 0.35}}, "in_the_top_angstrom_of_a_cell_of_the_bare_face": "1 Sn", "area_angstrom2": 77.6, "film_principal_strains": [0.0033, 0.0033], "angle_as_laid_between_film_shortest_in_plane_bond_and_face_shortest_repeat_degrees": 13.9, "k_mesh": [3, 3, 1], "crystals": ["Ti₂SnC is indexed in P63/mmc, with a = 3.156 Å, c = 13.692 Å, as DFT relaxed it. It started from the Materials Project's entry mp-3871, which PET-MAD relaxed first."], "structure_relaxed_by_PET_MAD": {"cell_angstrom": [[-4.734, 8.2, 0.0], [-9.468, 0.0, 0.0], [0.0, 0.0, 32.628]], "elements": ["Ti", "Ti", "Ti", "Ti", "Ti", "Ti", "Ti", "Ti", "Ti", "C", "C", "C", "C", "C", "C", "C", "C", "C", "Ti", "Ti", "Ti", "Ti", "Ti", "Ti", "Ti", "Ti", "Ti", "Sn", "Sn", "Sn", "Sn", "Sn", "Sn", "Sn", "Sn", "Sn", "Ti", "Ti", "Ti", "Ti", "Ti", "Ti", "Ti", "Ti", "Ti", "C", "C", "C", "C", "C", "C", "C", "C", "C", "Ti", "Ti", "Ti", "Ti", "Ti", "Ti", "Ti", "Ti", "Ti", "Sn", "Sn", "Sn", "Sn", "Sn", "Sn", "Sn", "Sn", "Sn", "Zn", "Zn", "Zn", "Zn", "Zn", "Zn", "Zn", "Zn", "Zn", "Zn", "Zn", "Zn", "Zn", "Zn", "Zn", "Zn", "Zn", "Zn", "Zn", "Zn", "Zn", "Zn", "Zn", "Zn", "Zn", "Zn", "Zn", "Zn", "Zn", "Zn", "Zn", "Zn", "Zn", "Zn", "Zn", "Zn", "Zn", "Zn", "Zn", "Zn", "Zn", "Zn", "Zn", "Zn", "Zn", "Zn", "Zn", "Zn", "Zn", "Zn", "Zn", "Zn"], "positions_angstrom": [[-6.312, 1.822, 5.5], [-7.89, 4.556, 5.5], [-9.468, 7.289, 5.5], [-3.156, 1.822, 5.5], [-4.734, 4.556, 5.5], [-6.312, 7.289, 5.5], [-9.468, 1.822, 5.5], [-11.046, 4.556, 5.5], [-12.624, 7.289, 5.5], [-6.312, 0.0, 6.545], [-7.89, 2.733, 6.545], [-9.468, 5.467, 6.545], [-3.156, 0.0, 6.545], [-4.734, 2.733, 6.545], [-6.312, 5.467, 6.545], [-9.468, 0.0, 6.545], [-11.046, 2.733, 6.545], [-12.624, 5.467, 6.545], [-4.734, 0.912, 7.696], [-6.312, 3.645, 7.696], [-7.89, 6.378, 7.696], [-1.578, 0.912, 7.696], [-3.156, 3.645, 7.696], [-4.734, 6.378, 7.696], [-7.89, 0.912, 7.696], [-9.468, 3.645, 7.696], [-11.046, 6.378, 7.696], [-6.312, 1.822, 10.012], [-7.89, 4.556, 10.012], [-9.468, 7.289, 10.012], [-3.156, 1.822, 10.012], [-4.734, 4.556, 10.012], [-6.312, 7.289, 10.012], [-9.468, 1.822, 10.012], [-11.046, 4.556, 10.012], [-12.624, 7.289, 10.012], [-4.736, 0.913, 12.348], [-6.314, 3.645, 12.35], [-7.894, 6.378, 12.349], [-1.58, 0.914, 12.346], [-3.159, 3.648, 12.348], [-4.736, 6.379, 12.347], [-7.89, 0.915, 12.348], [-9.471, 3.648, 12.35], [-11.048, 6.38, 12.35], [-6.312, 0.002, 13.471], [-7.89, 2.734, 13.471], [-9.472, 5.467, 13.477], [-3.159, 0.002, 13.468], [-4.737, 2.735, 13.47], [-6.317, 5.465, 13.469], [-0.002, 0.003, 13.465], [-1.582, 2.737, 13.469], [-3.161, 5.469, 13.472], [-6.308, 1.822, 14.6], [-7.895, 4.551, 14.599], [-9.468, 7.29, 14.596], [-3.158, 1.827, 14.59], [-4.743, 4.556, 14.596], [-6.316, 7.287, 14.585], [-9.471, 1.828, 14.587], [-11.056, 4.559, 14.594], [-12.627, 7.295, 14.588], [-4.718, 0.914, 16.986], [-6.325, 3.639, 17.004], [-7.897, 6.38, 16.968], [-1.565, 0.914, 16.928], [-3.173, 3.655, 16.981], [-4.745, 6.385, 16.944], [-7.889, 0.928, 16.952], [-9.482, 3.663, 16.984], [-11.064, 6.386, 16.976], [-13.946, 6.867, 19.664], [-15.726, 8.845, 19.669], [-18.284, 8.206, 19.711], [-20.814, 7.479, 19.602], [-17.538, 10.743, 19.682], [-20.1, 10.028, 20.045], [-22.605, 9.384, 19.687], [-19.416, 12.573, 19.81], [-21.93, 11.934, 19.921], [-24.436, 11.37, 19.658], [-21.262, 14.49, 19.661], [-23.745, 13.868, 20.15], [-16.84, 13.227, 20.046], [-22.288, 7.966, 22.278], [-14.628, 9.864, 22.105], [-17.172, 9.234, 22.278], [-19.718, 8.582, 22.364], [-16.451, 11.742, 22.391], [-18.986, 11.127, 22.314], [-21.553, 10.474, 22.389], [-18.3, 13.66, 22.379], [-20.825, 13.018, 22.348], [-23.374, 12.362, 22.428], [-15.371, 7.341, 22.062], [-17.888, 6.718, 22.434], [-25.208, 14.288, 22.426], [-13.906, 6.918, 24.758], [-15.727, 8.81, 24.758], [-18.276, 8.179, 24.758], [-20.825, 7.548, 24.758], [-17.548, 10.702, 24.758], [-20.097, 10.072, 24.758], [-22.646, 9.441, 24.758], [-19.369, 12.595, 24.758], [-21.918, 11.964, 24.758], [-24.467, 11.333, 24.758], [-21.19, 14.487, 24.758], [-23.739, 13.856, 24.758], [-16.82, 13.225, 24.758], [-22.282, 7.969, 27.128], [-14.635, 9.861, 27.128], [-17.184, 9.23, 27.128], [-19.733, 8.6, 27.128], [-16.455, 11.754, 27.128], [-19.005, 11.123, 27.128], [-21.554, 10.492, 27.128], [-18.276, 13.646, 27.128], [-20.825, 13.015, 27.128], [-23.375, 12.384, 27.128], [-15.363, 7.338, 27.128], [-17.912, 6.708, 27.128], [-25.195, 14.277, 27.128]]}, "structure_relaxed_by_DFT": {"cell_angstrom": [[-4.734, 8.2, 0.0], [-9.468, 0.0, 0.0], [0.0, 0.0, 32.628]], "elements": ["Ti", "Ti", "Ti", "Ti", "Ti", "Ti", "Ti", "Ti", "Ti", "C", "C", "C", "C", "C", "C", "C", "C", "C", "Ti", "Ti", "Ti", "Ti", "Ti", "Ti", "Ti", "Ti", "Ti", "Sn", "Sn", "Sn", "Sn", "Sn", "Sn", "Sn", "Sn", "Sn", "Ti", "Ti", "Ti", "Ti", "Ti", "Ti", "Ti", "Ti", "Ti", "C", "C", "C", "C", "C", "C", "C", "C", "C", "Ti", "Ti", "Ti", "Ti", "Ti", "Ti", "Ti", "Ti", "Ti", "Sn", "Sn", "Sn", "Sn", "Sn", "Sn", "Sn", "Sn", "Sn", "Zn", "Zn", "Zn", "Zn", "Zn", "Zn", "Zn", "Zn", "Zn", "Zn", "Zn", "Zn", "Zn", "Zn", "Zn", "Zn", "Zn", "Zn", "Zn", "Zn", "Zn", "Zn", "Zn", "Zn", "Zn", "Zn", "Zn", "Zn", "Zn", "Zn", "Zn", "Zn", "Zn", "Zn", "Zn", "Zn", "Zn", "Zn", "Zn", "Zn", "Zn", "Zn", "Zn", "Zn", "Zn", "Zn", "Zn", "Zn", "Zn", "Zn", "Zn", "Zn"], "positions_angstrom": [[-6.312, 1.822, 5.5], [-7.89, 4.556, 5.5], [-9.468, 7.289, 5.5], [-3.156, 1.822, 5.5], [-4.734, 4.556, 5.5], [-6.312, 7.289, 5.5], [-9.468, 1.822, 5.5], [-11.046, 4.556, 5.5], [-12.624, 7.289, 5.5], [-6.312, 0.0, 6.545], [-7.89, 2.733, 6.545], [-9.468, 5.467, 6.545], [-3.156, 0.0, 6.545], [-4.734, 2.733, 6.545], [-6.312, 5.467, 6.545], [-9.468, 0.0, 6.545], [-11.046, 2.733, 6.545], [-12.624, 5.467, 6.545], [-4.734, 0.912, 7.696], [-6.312, 3.645, 7.696], [-7.89, 6.378, 7.696], [-1.578, 0.912, 7.696], [-3.156, 3.645, 7.696], [-4.734, 6.378, 7.696], [-7.89, 0.912, 7.696], [-9.468, 3.645, 7.696], [-11.046, 6.378, 7.696], [-6.312, 1.822, 10.012], [-7.89, 4.556, 10.012], [-9.468, 7.289, 10.012], [-3.156, 1.822, 10.012], [-4.734, 4.556, 10.012], [-6.312, 7.289, 10.012], [-9.468, 1.822, 10.012], [-11.046, 4.556, 10.012], [-12.624, 7.289, 10.012], [-4.727, 0.908, 12.326], [-6.308, 3.638, 12.328], [-7.887, 6.371, 12.326], [-1.571, 0.909, 12.327], [-3.152, 3.644, 12.327], [-4.73, 6.374, 12.328], [-7.882, 0.907, 12.328], [-9.463, 3.641, 12.327], [-11.042, 6.374, 12.327], [-6.303, -0.004, 13.448], [-7.88, 2.726, 13.448], [-9.463, 5.46, 13.45], [-3.149, -0.002, 13.445], [-4.727, 2.73, 13.446], [-6.31, 5.46, 13.446], [0.006, -0.004, 13.448], [-1.57, 2.733, 13.447], [-3.155, 5.463, 13.45], [-6.294, 1.816, 14.576], [-7.885, 4.54, 14.569], [-9.457, 7.282, 14.562], [-3.145, 1.825, 14.565], [-4.739, 4.549, 14.571], [-6.311, 7.281, 14.562], [-9.457, 1.821, 14.564], [-11.047, 4.556, 14.569], [-12.617, 7.286, 14.563], [-4.694, 0.896, 16.928], [-6.306, 3.633, 16.973], [-7.876, 6.363, 16.922], [-1.545, 0.902, 16.9], [-3.163, 3.634, 16.943], [-4.728, 6.374, 16.917], [-7.869, 0.917, 16.927], [-9.473, 3.649, 16.931], [-11.047, 6.383, 16.928], [-13.962, 6.875, 19.664], [-15.737, 8.857, 19.669], [-18.306, 8.24, 19.662], [-20.821, 7.502, 19.563], [-17.556, 10.792, 19.698], [-20.094, 10.043, 20.114], [-22.606, 9.407, 19.679], [-19.442, 12.586, 19.928], [-21.932, 11.94, 20.006], [-24.437, 11.389, 19.623], [-21.276, 14.496, 19.654], [-23.761, 13.883, 20.09], [-16.849, 13.25, 20.064], [-22.283, 7.945, 22.152], [-14.637, 9.862, 22.089], [-17.194, 9.235, 22.13], [-19.735, 8.576, 22.375], [-16.448, 11.736, 22.345], [-18.996, 11.122, 22.363], [-21.573, 10.468, 22.339], [-18.296, 13.65, 22.316], [-20.839, 13.026, 22.343], [-23.381, 12.372, 22.368], [-15.382, 7.338, 22.123], [-17.907, 6.724, 22.342], [-25.204, 14.28, 22.394], [-13.907, 6.914, 24.696], [-15.728, 8.806, 24.696], [-18.277, 8.176, 24.696], [-20.826, 7.545, 24.696], [-17.548, 10.699, 24.696], [-20.098, 10.068, 24.696], [-22.647, 9.437, 24.696], [-19.369, 12.591, 24.696], [-21.918, 11.96, 24.696], [-24.468, 11.33, 24.696], [-21.19, 14.483, 24.696], [-23.739, 13.852, 24.696], [-16.82, 13.222, 24.696], [-22.283, 7.965, 27.067], [-14.635, 9.858, 27.067], [-17.184, 9.227, 27.067], [-19.734, 8.596, 27.067], [-16.456, 11.75, 27.067], [-19.005, 11.119, 27.067], [-21.554, 10.488, 27.067], [-18.277, 13.642, 27.067], [-20.826, 13.012, 27.067], [-23.375, 12.381, 27.067], [-15.364, 7.335, 27.067], [-17.913, 6.704, 27.067], [-25.196, 14.273, 27.067]]}, "run_times": ["search of a film's placings with PET-MAD (124 atoms): 57 s on 16 vCPUs (AMD EPYC).", "r²SCAN+rVV10 relaxation of a slab, 5 runs (52 to 124 atoms): 27 to 215 s each on 16 vCPUs (AMD EPYC)."]}